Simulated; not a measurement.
{"formula": "Mg2(SeO3)F2", "space_group": "Pnma", "property": "spin–orbit splittings at the band edges", "method": {"name": "r²SCAN with spin–orbit coupling", "program": "dft", "known_error": "In our tests on 11 semiconductors with no atom heavier than tellurium, r²SCAN's split-off energies were typically 5% under the measured ones (in Carrier and Wei, arXiv:cond-mat/0403409), while its gaps are usually too narrow, and its spin splittings have had only one test against measurement (Sakano et al., arXiv:1205.3005)."}, "notes": ["The bands, and so the gap, were made self-consistent with spin–orbit coupling, with no atom moved.", "The crystal has an inversion, which with time reversal keeps every level twofold, so no band's spins are split.", "Coordinates of k are in the reciprocal axes of the conventional cell.", "The remaining notes are on the crystal's structure and ground state.", "The gap in r²SCAN is typically 20 to 30% too narrow, by our tests."], "values": {"r²SCAN_gap_without_the_coupling_eV": 5.76, "r²SCAN_gap_with_the_coupling_eV": 5.75, "valence_top_at": "near k = (0, 0.49, 0.5)", "conduction_bottom_at": "near k = (0, 0, 0.15)", "valence_spin_splitting_meV": 0, "valence_spin_splitting_coefficient_α_eV_Å": 0, "conduction_spin_splitting_meV": 0, "conduction_spin_splitting_coefficient_α_eV_Å": 0}, "structure": {"cell": {"a": 7.157, "b": 10.107, "c": 5.193}, "sites": [["Mg", "8d", 0.0939, 0.0628, 0.247], ["Se", "4c", 0.3193, 0.25, 0.8478], ["O", "4c", 0.1631, 0.25, 0.1027], ["O", "8d", 0.0407, 0.621, 0.4273], ["F", "8d", 0.159, 0.5417, 0.9252]], "relaxed_in": "r²SCAN", "starting_structure": "a guess, made by putting other elements into another crystal's structure, and relaxing or resizing it with learned potentials"}, "ground_state": {"method": "r²SCAN", "program": "dft", "energy_above_hull_meV_per_atom": 0, "magnetic_order": "none"}, "notes_on_the_results": {"notes": ["Without the coupling, neither edge is a threefold level that lies clear of the other bands, so no split-off energy is given."]}, "run_times": {"this_property": ["r²SCAN+SOC single point with band energies (32 atoms, 36 k-points, with a search for the band edges): 12 min on 16 vCPUs (AMD EPYC)."]}}